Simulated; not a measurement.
{"formula": "Fe3Ge2", "space_group": "P-6m2", "property": "electric field gradients and quadrupole couplings", "method": {"name": "r²SCAN", "program": "dft", "known_error": "In our tests on 74 crystals, none a known magnet or with a U, 83 quadrupole couplings lay typically 10% from the measured ones, but small ones can be far off, and in four salts with nearly degenerate d orbitals Fe's Mössbauer splittings were mostly 1.6 to 3 times too large."}, "notes": ["The gradients are for atoms at rest. Vzz is the tensor's principal value of largest size. A coupling is the size of eQVzz/h, for the isotope's tabulated quadrupole moment Q (Stone, IAEA, INDC(NDS)-0833, 2021). A site's number counts its element's sites in the structure's order.", "The gradients are those of the magnetic state, whose order, uneven filling of the orbitals or slight distortion can give a site a gradient or an asymmetry that the structure's symmetry forbids. Where it makes a site's atoms differ, the largest is given. An NQR line leaves out the hyperfine field of that order, which would split it.", "The remaining notes are on the crystal's structure and ground state.", "r²SCAN puts the magnetic metals Cr, Fe and Co too low in energy beside many of their compounds, so one that has been made can seem unstable, most of all where that element is among its competing phases.", "r²SCAN can give a metal moments that are too large, or that the real one lacks, and can choose the wrong order."], "caution": "Some of these results are doubtful; see the notes after them.", "structure": {"cell": {"a": 4.003, "c": 4.955}, "sites": [["Fe", "1a", 0, 0, 0], ["Fe", "2h", "1/3", "2/3", 0.2565], ["Ge", "1b", 0, 0, 0.5], ["Ge", "1e", "2/3", "1/3", 0]], "relaxed_in": "r²SCAN", "starting_structure": "a calculated one from the Alexandria database"}, "values": {"sites": {"Fe1": {"Vzz_1e21_V_per_m2": 4.93, "asymmetry": 0.0}, "Fe2": {"Vzz_1e21_V_per_m2": -6.43, "asymmetry": 0.0}, "Ge1": {"Vzz_1e21_V_per_m2": -3.21, "asymmetry": 0.0, "Vzz_axis": "along c (towards a neighbouring Fe)", "isotope": "73Ge", "quadrupole_coupling_size_MHz": 15.2, "highest_NQR_line_MHz": 2.54}, "Ge2": {"Vzz_1e21_V_per_m2": 19.5, "asymmetry": 0.0, "Vzz_axis": "along c", "isotope": "73Ge", "quadrupole_coupling_size_MHz": 92.3, "highest_NQR_line_MHz": 15.4}}}, "ground_state": {"method": "r²SCAN", "program": "dft", "energy_above_hull_meV_per_atom": 94, "magnetic_order": "ferromagnetic"}, "notes_on_the_results": {"notes": ["By Löwdin's projections, Ge1's p orbital along the axis of Vzz holds 1.09 electrons, and the two across it 1.05 each on average; Ge2's p orbital along the axis of Vzz holds 0.84 electrons, and the two across it 1.15 each on average. These counts move charge from anions to cations, so they compare only between sites with like neighbours, and to about 0.03 electron. In our tests such counts followed large changes of a gradient, but not always those of about 10%.", "At Fe1 and Fe2, a coarser mesh of k-points may change the gradient by up to a quarter, or by 0.04 × 10²¹ V/m² where it is small.", "The remaining notes are on the crystal's structure and ground state.", "Another structure of this formula, one built by analogy with a form of Fe₃Sn₂, in space group R-3m, lies 70 meV per atom below the crystal."]}, "run_times": {"this_property": ["r²SCAN single point with electric field gradients (5 atoms, 6,800 k-points, spin-polarised): 59 s on 16 vCPUs (AMD EPYC).", "r²SCAN single point with electric field gradients (5 atoms, 3,328 k-points, spin-polarised): 2.0 min on 4 vCPUs (AMD EPYC).", "r²SCAN single point (5 atoms, 1,440 k-points, spin-polarised): 59 s on 4 vCPUs (AMD EPYC).", "Together these used 28 vCPU-minutes."]}}